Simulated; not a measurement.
{"series": "recombinative desorption, as the crystal changes (reaction: Cl* + H* → HCl(g); face: (001)-2×1; cover of the other sites: none; site: neighbouring atoms of two dimers in one row; a guest atom: with one C atom as the first atom's partner in its dimer)", "what_changes": "the crystal", "about": "These values are gathered from the members' own records, and the series may have further members that aren't given here. A pair of members is compared in the methods that have both. The methods disagree on it if two put it in opposite orders, each by more than any stated margin, and it's otherwise too close to tell if one is within that margin. Signs are counted likewise. A percentage is null where the mean size is within the margin. Agreement between methods doesn't show that they're right.", "quantities": [{"quantity": "the largest rise on the whole way from the reactants to the products, any desorption included, in eV", "methods_and_checks": ["Plane-wave PAW DFT on slabs in the DFT code, with no zero-point terms. A learned potential proposed the structures, r²SCAN+rVV10 converged them, and any other method is a single point on those. This sort of step missed our check against measurements. Against 6 measured barriers to the desorption of H₂ from Si, Ge and diamond, and of HCl and HBr from Ge, with zero-point terms added and the lowest of our mechanisms for each, r²SCAN+rVV10 was off by 0.33 eV on average (15% of their mean size), and too high in 4. On the same structures the error was 0.34 eV (15%) in HSE06-D3(BJ), 0.43 eV (19%) in rev-vdW-DF2, 0.49 eV (21%) in RPBE. Of 8 differences over 0.3 eV between those cases, r²SCAN+rVV10 had the right sign in 8, and was off by 0.63 eV (39%) on average. Most of the references rest on desorption peaks with an assumed prefactor, and are uncertain by about 15%. The largest misses, on diamond, are each for one mechanism. RPBE has no dispersion term, so can put a state that dispersion binds, as it does a large adsorbed molecule, far too high. The methods' agreement is therefore also counted without it."], "members": [{"member": "Ge, at neighbouring atoms of two dimers in one row (Ge–Cl and Ge–H)", "r²SCAN+rVV10": 1.67, "HSE06-D3(BJ)": 1.66, "rev-vdW-DF2": 1.39, "RPBE": 1.46}, {"member": "Si, at neighbouring atoms of two dimers in one row (Si–Cl and Si–H)", "note": "No saddle was found.", "r²SCAN+rVV10": 2.59, "HSE06-D3(BJ)": 2.48, "rev-vdW-DF2": 2.32, "RPBE": 1.98}], "agreement": {"margin": 0.03, "all methods but RPBE": {"on_each_member's_sign": {"agree": 2, "disagree": 0}, "on_each_pair's_order": {"agree": 1, "disagree": 0}}, "all methods": {"on_each_member's_sign": {"agree": 2, "disagree": 0}, "on_each_pair's_order": {"agree": 1, "disagree": 0}}, "HSE06-D3(BJ) against r²SCAN+rVV10": {"on_each_member's_sign": {"agree": 2, "disagree": 0}, "on_each_pair's_order": {"agree": 1, "disagree": 0}, "mean_difference": -0.06, "mean_absolute_difference_as_percent_of_the_mean_size": 2.8, "mean_absolute_difference_in_changes_between_members_as_percent_of_their_mean_size": 10.9}, "rev-vdW-DF2 against r²SCAN+rVV10": {"on_each_member's_sign": {"agree": 2, "disagree": 0}, "on_each_pair's_order": {"agree": 1, "disagree": 0}, "mean_difference": -0.275, "mean_absolute_difference_as_percent_of_the_mean_size": 12.9, "mean_absolute_difference_in_changes_between_members_as_percent_of_their_mean_size": 1.1}, "RPBE against r²SCAN+rVV10": {"on_each_member's_sign": {"agree": 2, "disagree": 0}, "on_each_pair's_order": {"agree": 1, "disagree": 0}, "mean_difference": -0.41, "mean_absolute_difference_as_percent_of_the_mean_size": 19.2, "mean_absolute_difference_in_changes_between_members_as_percent_of_their_mean_size": 43.5}}}, {"quantity": "the reaction energy, in eV", "methods_and_checks": ["Plane-wave PAW DFT on slabs in the DFT code, with no zero-point terms. A learned potential proposed the structures, r²SCAN+rVV10 converged them, and any other method is a single point on those. This sort of step missed our check against measurements. Against 6 measured barriers to the desorption of H₂ from Si, Ge and diamond, and of HCl and HBr from Ge, with zero-point terms added and the lowest of our mechanisms for each, r²SCAN+rVV10 was off by 0.33 eV on average (15% of their mean size), and too high in 4. On the same structures the error was 0.34 eV (15%) in HSE06-D3(BJ), 0.43 eV (19%) in rev-vdW-DF2, 0.49 eV (21%) in RPBE. Of 8 differences over 0.3 eV between those cases, r²SCAN+rVV10 had the right sign in 8, and was off by 0.63 eV (39%) on average. Most of the references rest on desorption peaks with an assumed prefactor, and are uncertain by about 15%. The largest misses, on diamond, are each for one mechanism. RPBE has no dispersion term, so can put a state that dispersion binds, as it does a large adsorbed molecule, far too high. The methods' agreement is therefore also counted without it."], "members": [{"member": "Ge, at neighbouring atoms of two dimers in one row (Ge–Cl and Ge–H)", "r²SCAN+rVV10": 1.65, "HSE06-D3(BJ)": 1.54, "rev-vdW-DF2": 1.27, "RPBE": 0.97}, {"member": "Si, at neighbouring atoms of two dimers in one row (Si–Cl and Si–H)", "r²SCAN+rVV10": 2.57, "HSE06-D3(BJ)": 2.48, "rev-vdW-DF2": 2.32, "RPBE": 1.98}], "agreement": {"margin": 0.03, "all methods but RPBE": {"on_each_member's_sign": {"agree": 2, "disagree": 0}, "on_each_pair's_order": {"agree": 1, "disagree": 0}}, "all methods": {"on_each_member's_sign": {"agree": 2, "disagree": 0}, "on_each_pair's_order": {"agree": 1, "disagree": 0}}, "HSE06-D3(BJ) against r²SCAN+rVV10": {"on_each_member's_sign": {"agree": 2, "disagree": 0}, "on_each_pair's_order": {"agree": 1, "disagree": 0}, "mean_difference": -0.1, "mean_absolute_difference_as_percent_of_the_mean_size": 4.7, "mean_absolute_difference_in_changes_between_members_as_percent_of_their_mean_size": 2.2}, "rev-vdW-DF2 against r²SCAN+rVV10": {"on_each_member's_sign": {"agree": 2, "disagree": 0}, "on_each_pair's_order": {"agree": 1, "disagree": 0}, "mean_difference": -0.315, "mean_absolute_difference_as_percent_of_the_mean_size": 14.9, "mean_absolute_difference_in_changes_between_members_as_percent_of_their_mean_size": 14.1}, "RPBE against r²SCAN+rVV10": {"on_each_member's_sign": {"agree": 2, "disagree": 0}, "on_each_pair's_order": {"agree": 1, "disagree": 0}, "mean_difference": -0.635, "mean_absolute_difference_as_percent_of_the_mean_size": 30.1, "mean_absolute_difference_in_changes_between_members_as_percent_of_their_mean_size": 9.8}}}]}